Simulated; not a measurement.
{"formula": "Zr2NH2", "space_group": "P-3m1", "property": "plasma frequency and Fermi velocity", "method": {"name": "r²SCAN", "program": "The DFT code and BoltzTraP2 26.3.1", "known_error": "In our tests on 28 metals, its plasma frequencies missed the measured ones by 13% in the median and were mostly too high, most of all in the magnets Fe and FeSn, at 1.7 and 2.6 times the measured."}, "notes": ["BoltzTraP2 interpolated the bands from 415 irreducible k-points. The sums over the Fermi surface are at 300 K, without spin–orbit coupling. The plasma frequency is Drude's, unscreened. All electrons are taken to have one mean free path λ, which isn't calculated. Correlations that make electrons heavier are left out."], "structure": {"cell": {"a": 3.284, "c": 5.483}, "sites": [["Zr", "2d", "1/3", "2/3", 0.2335], ["N", "1a", 0, 0, 0], ["H", "2d", "1/3", "2/3", 0.6138]], "relaxed_in": "r²SCAN", "starting_structure": "a calculated one, made by putting other elements into a structure from the Materials Project or the Crystallography Open Database and relaxing it with the learned potential PET-OMat"}, "values": {"plasma_frequency_eV": 6.22, "rms_fermi_velocity_1e5_m_per_s": 6.73, "resistivity_times_mean_free_path_1e-16_ohm_m2": 9.36, "lowest_plasma_frequency_eV": 5.76, "highest_plasma_frequency_eV": 7.06, "resistivity_times_mean_free_path_along_best_axis_1e-16_ohm_m2": 7.68, "resistivity_times_mean_free_path_along_worst_axis_1e-16_ohm_m2": 10.5}, "ground_state": {"method": "r²SCAN", "program": "dft", "energy_above_hull_meV_per_atom": 0, "magnetic_order": "none"}, "notes_on_the_results": {"notes": ["The plasma frequency is 5.76 eV in the ab plane and 7.06 along c, with a root mean square of 6.22. On their own k-mesh, these sums have 0.34 states per eV and atom at the Fermi level.", "The resistivity times λ is 10.5 × 10⁻¹⁶ Ω m² in the ab plane and 7.68 along c, with a harmonic mean of 9.36."]}, "run_times": {"this_property": ["r²SCAN single point with band energies, 3 runs (5 atoms, 1,029 k-points): from 4 s (bands at 173 k-points) to 7 s (bands at 415 k-points) on 4 vCPUs, summing to 16 s.", "BoltzTraP2, band interpolation and Boltzmann transport, 2 runs (5 atoms): 6 s (3 bands, 173 irreducible k-points) and 8 s (4 bands, 415 irreducible k-points) on 4 vCPUs (AMD EPYC).", "Together these used 2.0 vCPU-minutes."]}}